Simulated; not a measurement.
{"material": "La3HfSb5", "space_group": "P6_3/mcm (193)", "method": "Plane-wave PAW DFT in our DFT code, on a perfect, fully ordered crystal, which may really be disordered, or stable only at another pressure or temperature. The main method, r²SCAN, relaxed it at 0 K within its space group, and searched its primitive cell for a lower electronic or magnetic state. Its Fermi surface is in r²SCAN, PBEsol, LAK (the meta-GGA of Lebeda, Aschebrock and Kümmel), HSE06 and r²SCAN with spin–orbit coupling, all from that structure and any moments, with no further search. Spin–orbit coupling is left out unless it's named. The interpolated bands were cut into sheets at a row of energies, for a thermal mean at 295 K, and Chambers's formula was summed over the electrons' semiclassical orbits on them, without magnetic breakdown. Except in any section on phonons, the scattering isn't calculated. Every state is assumed to have either the same mean free path λ or the same relaxation time, whose size then cancels from the weak-field Hall coefficient. In r²SCAN, PBEsol, LAK, HSE06 and r²SCAN with spin–orbit coupling the sheets are the program's coarser ones, since the run with the usual ones failed. The Hall tensors for assumed scattering in r²SCAN, PBEsol, LAK, HSE06 and r²SCAN with spin–orbit coupling, at 295 K, and any bands' parts of them, come instead from further runs, in which our own code summed the weak-field limit of Chambers's formula over the sheets' triangles, with no orbits. Those sheets were cut at the usual accuracy.", "definitions": "The Hall tensor R is that of E = (R B) × J, and is negative for electrons. Its mean is a third of its trace. The Hall density is 1/|eR|, from that mean, and counts the carriers only for a single round pocket. ρλ is the resistivity times an equal path, and its mean is that of the mean conductivity. The Hall mobility is the size of the mean R over the mean resistivity, so in an anisotropic metal it mixes directions. It's left out where the anisotropy is extreme, or puts it above the mobility for every choice of axes. The ballistic conductance is per area of the named plane. x lies along a, y in the plane of a and b, and z at right angles to both.", "tests": "Our tests, as shares of a Hall tensor's largest component (or of 0.5e-10 m³/C, if that is more), for assumed scattering: in the main method, finer meshes and sheets moved about 4,000 metals' tensors at 0 K by a median 0.3%, about one in 100 by over 10%, and the worst by 56%. Our own sum over the triangles stands in for the orbits where the usual sheets failed, where ρλ differs over tenfold between directions, or where the tensors at 0 and 295 K lie very far apart. In PBEsol, VASP with BoltzTraP2 repeated 131 cells of up to 8 atoms within a median 2.5% for equal paths and 5% for equal times, though a tenth were over about 20% off, and the worst 73%. The finer settings moved the mean transverse magnetoresistance at 100 T nm by a median 0.3% of itself and up to 20%, where it's over 0.001%. HSE06's k-mesh is twice as coarse as the others', and neither it nor the phonons' meshes were tested.", "lab_check": "Our Hall coefficients missed their lab check, which was fixed beforehand for equal paths. In 15 nonmagnetic compounds at room temperature, two of them silicides and none an aluminide, the main method's differed from the measured ones by a median 59%, with one sign wrong, and 5 of 14 elements' signs were wrong too. For equal times the compounds' differed by 57%, with no sign wrong. With the phonons' own scattering they differed by 39%, with no sign wrong, in the 14 that gave a value. Most of the measurements are of films or were read off figures, and three doubtful ones were left out. Other studies of three of our worst misses, which we looked for only afterwards, differ from those used by up to tenfold and lie nearer to ours, so these figures may overstate our errors up to twofold.", "series": ["Crystals in P6_3/mcm with 6 La, 4+6 Sb and 2 X in the primitive cell: Hall coefficients"], "doubts": ["Dispersion may matter to its structure, and was left out, so any weakly bound layers or chains may lie too far apart.", "Some of these results are doubtful; see the notes after them."], "with_the_phonons'_scattering": "Its phonons weren't calculated, so its stability is unchecked too.", "Hall_coefficient_at_295_K_for_assumed_scattering_1e-10_m3_C": {"r²SCAN": {"equal_mean_free_paths": {"field along a": 13.3, "field along c": -0.401, "mean": 8.74}, "equal_relaxation_times": {"field along a": 9.36, "field along c": 5.87, "mean": 8.19}}, "PBEsol": {"equal_mean_free_paths": {"field along a": 13.0, "field along c": -21.4, "mean": 1.57}, "equal_relaxation_times": {"field along a": 10.4, "field along c": -8.5, "mean": 4.09}}, "LAK": {"equal_mean_free_paths": {"field along a": 14.3, "field along c": -5.91, "mean": 7.58}, "equal_relaxation_times": {"field along a": 9.99, "field along c": 3.66, "mean": 7.88}}, "HSE06": {"equal_mean_free_paths": {"field along a": 13.5, "field along c": 10.3, "mean": 12.4}, "equal_relaxation_times": {"field along a": 9.63, "field along c": 12.4, "mean": 10.5}}, "r²SCAN with spin–orbit coupling": {"equal_mean_free_paths": {"field along a": 10.4, "field along c": 27.4, "mean": 16.1}, "equal_relaxation_times": {"field along a": 7.3, "field along c": 24.3, "mean": 13.0}}}, "its_mean_for_equal_paths": {"sign": "All 5 methods with a value have it positive, though they share that assumption.", "range_across_methods_1e-10_m3_C": 14.5, "as_percent_of_their_mean_size": 160.0}, "from_that_mean": {"r²SCAN": {"sign": "as of holes", "Hall_density_1e22_per_cm3": 0.714, "Hall_density_per_atom": 0.206, "Hall_mobility_for_each_nm_of_path_cm2_V_s": 2.19}, "LAK": {"sign": "as of holes", "Hall_density_1e22_per_cm3": 0.824, "Hall_density_per_atom": 0.237, "Hall_mobility_for_each_nm_of_path_cm2_V_s": 1.92}, "HSE06": {"sign": "as of holes", "Hall_density_1e22_per_cm3": 0.502, "Hall_density_per_atom": 0.144, "Hall_mobility_for_each_nm_of_path_cm2_V_s": 3.05}, "r²SCAN with spin–orbit coupling": {"sign": "as of holes", "Hall_density_1e22_per_cm3": 0.388, "Hall_density_per_atom": 0.112, "Hall_mobility_for_each_nm_of_path_cm2_V_s": 3.71}}, "by_band_in_r²SCAN_for_equal_paths": {"about": "The bands near the Fermi level, upwards in energy, but for those with next to no part. Two that a screw axis sticks together on a face of the zone count as one.", "bands": [{"percent_of_the_conductivity": 45.9, "part_of_the_mean_Hall_coefficient_1e-10_m3_C": 9.96}, {"percent_of_the_conductivity": 54.1, "part_of_the_mean_Hall_coefficient_1e-10_m3_C": -1.23}]}, "magnetoresistance": {"about": "The rise of the resistivity in a field, in % and to no finer than 0.001, for equal paths. It depends only on the field times the path. A mean is over fields and currents along x, y and z. These values have no lab check.", "transverse_mean": {"r²SCAN": {"100 T nm": 2.4, "1000 T nm": 35.0}, "PBEsol": {"100 T nm": 3.0, "1000 T nm": 42.0}, "LAK": {"100 T nm": 2.0, "1000 T nm": 34.0}, "HSE06": {"100 T nm": 1.7, "1000 T nm": 27.0}, "r²SCAN with spin–orbit coupling": {"1000 T nm": 17.0}}, "longitudinal_mean": {"r²SCAN": {"100 T nm": 1.6, "1000 T nm": 15.0}, "PBEsol": {"100 T nm": 2.1, "1000 T nm": 22.0}, "LAK": {"100 T nm": 1.4, "1000 T nm": 15.0}, "HSE06": {"100 T nm": 1.1, "1000 T nm": 11.0}, "r²SCAN with spin–orbit coupling": {"1000 T nm": 5.3}}, "in_r²SCAN_at_100_T_nm": {"field along x": {"current along x": 2.4, "current along y": 5.0, "current along z": 0.77}, "field along y": {"current along x": 5.0, "current along y": 2.4, "current along z": 0.77}, "field along z": {"current along x": 1.4, "current along y": 1.4, "current along z": 0.086}}}, "Fermi_surface": {"r²SCAN": {"rho_lambda_1e-16_ohm_m2": {"along a": 77.4, "along c": 20.3, "mean": 39.9}, "mean_speed_1e5_m_s": 7.45, "ballistic_conductance_1e15_S_m2": {"(0001)": 0.275, "(10-10)": 0.108, "(11-20)": 0.111, "(10-11)": 0.242}}, "PBEsol": {"rho_lambda_1e-16_ohm_m2": {"along a": 75.2, "along c": 19.9, "mean": 39.0}, "mean_speed_1e5_m_s": 6.82, "ballistic_conductance_1e15_S_m2": {"(0001)": 0.281, "(10-10)": 0.113, "(11-20)": 0.115, "(10-11)": 0.248}}, "LAK": {"rho_lambda_1e-16_ohm_m2": {"along a": 75.6, "along c": 20.2, "mean": 39.5}, "mean_speed_1e5_m_s": 7.65, "ballistic_conductance_1e15_S_m2": {"(0001)": 0.276, "(10-10)": 0.112, "(11-20)": 0.114, "(10-11)": 0.244}}, "HSE06": {"rho_lambda_1e-16_ohm_m2": {"along a": 79.5, "along c": 20.6, "mean": 40.8}, "mean_speed_1e5_m_s": 8.49, "ballistic_conductance_1e15_S_m2": {"(0001)": 0.268, "(10-10)": 0.105, "(11-20)": 0.108, "(10-11)": 0.238}}, "r²SCAN with spin–orbit coupling": {"rho_lambda_1e-16_ohm_m2": {"along a": 92.0, "along c": 21.1, "mean": 43.4}, "mean_speed_1e5_m_s": 7.04, "ballistic_conductance_1e15_S_m2": {"(0001)": 0.259, "(10-10)": 0.0907, "(11-20)": 0.0941, "(10-11)": 0.227}}}, "at_0_K": {"Hall_coefficient_1e-10_m3_C": {"r²SCAN": {"equal_mean_free_paths": {"field along a": 16.6, "field along c": -7.05, "mean": 8.73}, "equal_relaxation_times": {"field along a": 10.0, "field along c": 6.34, "mean": 8.79}}, "HSE06": {"equal_mean_free_paths": {"field along a": 14.4, "field along c": 27.9, "mean": 18.9}, "equal_relaxation_times": {"field along a": 9.73, "field along c": 15.8, "mean": 11.7}}, "r²SCAN with spin–orbit coupling": {"equal_mean_free_paths": {"field along a": 7.81, "field along c": 42.6, "mean": 19.4}, "equal_relaxation_times": {"field along a": 7.1, "field along c": 34.2, "mean": 16.1}}}, "largest_change_of_a_component_with_finer_meshes_and_sheets_in_r²SCAN": {"equal_mean_free_paths": {"1e-10_m3_C": 0.88, "percent_of_the_largest_component": 5.3}, "equal_relaxation_times": {"1e-10_m3_C": 0.25, "percent_of_the_largest_component": 2.5}}}, "copper_calculated_likewise": {"Hall_coefficient_at_295_K_1e-10_m3_C": {"with_the_phonons'_scattering": {"r²SCAN": -0.399, "PBEsol": -0.389, "RPBE": -0.477}, "equal_mean_free_paths": {"r²SCAN": -0.357, "PBEsol": -0.358, "LAK": -0.35, "HSE06": -0.375}, "equal_relaxation_times": {"r²SCAN": -0.452, "PBEsol": -0.453, "LAK": -0.444, "HSE06": -0.472}}, "transverse_magnetoresistance_at_100_T_nm_percent": {"r²SCAN": 0.027, "PBEsol": 0.027, "LAK": 0.027, "HSE06": 0.028}}, "structure_in_r²SCAN": {"conventional_cell": {"lengths_A": [9.6612, 9.6612, 6.4107], "angles_deg": [90.0, 90.0, 120.0]}, "primitive_vectors_A": [[9.6612, 0.0, 0.0], [-4.8306, 8.3668, 0.0], [0.0, 0.0, 6.4107]], "fractional_sites": [["La", 0.3823, 0.0, 0.25], ["La", 0.0, 0.3823, 0.25], ["La", 0.6177, 0.6177, 0.25], ["La", 0.6177, 0.0, 0.75], ["La", 0.0, 0.6177, 0.75], ["La", 0.3823, 0.3823, 0.75], ["Hf", 0.0, 0.0, 0.0], ["Hf", 0.0, 0.0, 0.5], ["Sb", 0.3333, 0.6667, 0.0], ["Sb", 0.6667, 0.3333, 0.5], ["Sb", 0.6667, 0.3333, 0.0], ["Sb", 0.3333, 0.6667, 0.5], ["Sb", 0.7449, 0.0, 0.25], ["Sb", 0.0, 0.7449, 0.25], ["Sb", 0.2551, 0.2551, 0.25], ["Sb", 0.2551, 0.0, 0.75], ["Sb", 0.0, 0.2551, 0.75], ["Sb", 0.7449, 0.7449, 0.75]]}, "notes_on_the_results": {"doubts": ["For a field along at least one axis, the Hall coefficient's sign depends on the scattering.", "At 0 K, finer settings move r²SCAN's Hall tensor for equal paths by over 5% of its largest component.", "In r²SCAN its ρλ differs 3.8-fold between directions, so a polycrystal's Hall coefficient can lie far from this mean.", "In r²SCAN the Hall tensor's terms change sharply with energy, which our row of energies may not resolve, so at 295 K it may be 10% off or more."]}, "run_times": ["r²SCAN relaxation of the crystal, with a search for lower electronic states, in our DFT code (18 atoms): 194 s on 32 vCPUs (AMD EPYC).", "r²SCAN Fermi sheets at 295 K, with their orbits in a magnetic field, in our DFT code, in which at least one calculation stopped for want of memory: 167 s on 16 vCPUs (Intel Xeon).", "r²SCAN Fermi sheets at 295 K, with their orbits in a magnetic field, in our DFT code (18 atoms): 166 s on 16 vCPUs (Intel Xeon).", "r²SCAN Fermi sheets at 0 K, with their orbits in a magnetic field, in our DFT code, 2 runs (18 atoms): 41 to 155 s each on 16 vCPUs (AMD EPYC, Intel Xeon).", "PBEsol Fermi sheets at 295 K, with their orbits in a magnetic field, in our DFT code, in which at least one calculation stopped for want of memory: 242 s on 16 vCPUs (Intel Xeon).", "PBEsol Fermi sheets at 295 K, with their orbits in a magnetic field, in our DFT code (18 atoms): 260 s on 16 vCPUs (Intel Xeon).", "LAK Fermi sheets at 295 K, with their orbits in a magnetic field, in our DFT code, in which at least one calculation stopped for want of memory: 245 s on 16 vCPUs (Intel Xeon).", "LAK Fermi sheets at 295 K, with their orbits in a magnetic field, in our DFT code (18 atoms): 185 s on 16 vCPUs (Intel Xeon).", "HSE06 Fermi sheets at 295 K, with their orbits in a magnetic field, in our DFT code, in which at least one calculation stopped for want of memory: 520 s on 16 vCPUs (Intel Xeon).", "HSE06 Fermi sheets at 295 K, with their orbits in a magnetic field, in our DFT code (18 atoms): 209 s on 16 vCPUs (Intel Xeon).", "HSE06 Fermi sheets at 0 K, with their orbits in a magnetic field, in our DFT code (18 atoms): 191 s on 16 vCPUs (AMD EPYC).", "r²SCAN with spin–orbit coupling Fermi sheets at 295 K, with their orbits in a magnetic field, in our DFT code, in which at least one calculation stopped for want of memory: 704 s on 16 vCPUs (Intel Xeon).", "r²SCAN with spin–orbit coupling Fermi sheets at 295 K, with their orbits in a magnetic field, in our DFT code (18 atoms): 228 s on 16 vCPUs (Intel Xeon).", "r²SCAN with spin–orbit coupling Fermi sheets at 0 K, with their orbits in a magnetic field, in our DFT code (18 atoms): 281 s on 16 vCPUs (AMD EPYC 9755).", "r²SCAN Fermi sheets at 295 K, for the sum over their triangles, in our DFT code (18 atoms): 812 s on 16 vCPUs (Intel Xeon).", "PBEsol Fermi sheets at 295 K, for the sum over their triangles, in our DFT code (18 atoms): 505 s on 16 vCPUs (Intel Xeon).", "LAK Fermi sheets at 295 K, for the sum over their triangles, in our DFT code (18 atoms): 352 s on 16 vCPUs (AMD EPYC).", "HSE06 Fermi sheets at 295 K, for the sum over their triangles, in our DFT code (18 atoms): 2,173 s on 16 vCPUs (Intel Xeon).", "r²SCAN with spin–orbit coupling Fermi sheets at 295 K, for the sum over their triangles, in our DFT code (18 atoms): 1,222 s on 16 vCPUs (AMD EPYC)."]}